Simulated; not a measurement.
{"formula": "Nb4CoGe", "space_group": "P4/mcc", "property": "electric field gradients and quadrupole couplings", "method": {"name": "r²SCAN", "program": "dft", "known_error": "In our tests on 74 crystals, 83 quadrupole couplings of various elements lay typically 10% from the measured ones, and within 25% four times in five, though small ones can be far off."}, "notes": ["The gradients are for atoms at rest. Vzz is the tensor's principal value of largest size. A coupling is the size of eQVzz/h, for the isotope's tabulated quadrupole moment Q (Stone, IAEA, INDC(NDS)-0833, 2021).", "The remaining notes are on the crystal's structure and ground state.", "r²SCAN puts the magnetic metals Cr, Fe and Co too low in energy beside many of their compounds, so one that has been made can seem unstable, most of all where that element is among its competing phases."], "caution": "Some of these results are doubtful; see the notes after them.", "values": {"sites": {"Nb": {"Vzz_1e21_V_per_m2": 4.24, "asymmetry": 0.47, "Vzz_axis": "at right angles to c", "isotope": "93Nb", "quadrupole_coupling_size_MHz": 32.8, "highest_NQR_line_MHz": 5.37}, "Co": {"Vzz_1e21_V_per_m2": 4.58, "asymmetry": 0.0, "isotope": "59Co", "quadrupole_coupling_size_MHz": 46.6, "highest_NQR_line_MHz": 9.98}, "Ge": {"Vzz_1e21_V_per_m2": 11.4, "asymmetry": 0.0, "isotope": "73Ge", "quadrupole_coupling_size_MHz": 53.9, "highest_NQR_line_MHz": 8.98}}}, "structure": {"cell": {"a": 6.22, "c": 5.061}, "sites": [["Nb", "8m", 0.1465, 0.3302, 0], ["Co", "2a", 0, 0, 0.25], ["Ge", "2c", 0.5, 0.5, 0.25]], "relaxed_in": "r²SCAN", "starting_structure": "a calculated one, made by putting other elements into a structure from the Materials Project or the Crystallography Open Database and relaxing it with the learned potential PET-OMat"}, "ground_state": {"method": "r²SCAN", "program": "dft", "energy_above_hull_meV_per_atom": 34, "magnetic_order": "none"}, "notes_on_the_results": {"notes": ["By Löwdin's projections, Nb's d orbitals hold 4.30 electrons, and dxy + dx²−y² − (dxz + dyz)/2 − dz² is −0.02, with z along the axis of Vzz. These counts move charge from anions to cations, so they compare only between sites with like neighbours, and to about 0.03 electron. A positive imbalance makes Vzz more positive, but uneven p orbitals, which aren't counted, often outweigh it.", "At Co and Ge, a coarser mesh of k-points may change the gradient by up to a quarter, or by 0.04 × 10²¹ V/m² where it is small."]}, "run_times": {"this_property": ["r²SCAN single point with electric field gradients (12 atoms, 900 k-points): 11 s on 16 vCPUs (AMD EPYC).", "r²SCAN single point with electric field gradients (12 atoms, 432 k-points): 22 s on 4 vCPUs (AMD EPYC).", "r²SCAN single point (12 atoms, 432 k-points): 40 s on 4 vCPUs (AMD EPYC).", "Together these used 7.1 vCPU-minutes."]}}